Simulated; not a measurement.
{"formula": "PbZrO3", "space_group": "I4/mcm", "property": "large polarons", "method": {"name": "r²SCAN, by Fröhlich's model and Feynman's solution of it, from the band masses, the Born charges and the vibrations at Γ", "program": "dft", "known_error": "In our tests on six simple semiconductors and halides, the electrons' coupling lay within 20% of the value that follows from measurements in five (listed by Devreese, arXiv:cond-mat/0004497) and was half of it in CuCl (whose measured phonon we took from memory), and holes, edges of d or f bands and compounds of Pb, Bi or Po weren't tested."}, "notes": ["Spin–orbit coupling is left out. Where an edge is made of the levels of Pb, other than s levels, it can change that carrier's mass severalfold, and the other values change with the mass.", "Masses are in electron masses, at the polar phonons' energy from each band edge, and α is the Fröhlich coupling. The model leaves out short-range forces, which can trap a carrier whatever its α.", "Here k is in the reciprocal vectors of the cell that is given.", "The remaining notes are on the crystal's structure and ground state.", "The gap in r²SCAN is typically 20 to 30% too narrow, by our tests.", "With spin–orbit coupling a gap in r²SCAN is usually too narrow, so it needn't be nearer the real one than the gap without."], "caution": "Some of these results are doubtful; see the notes after them.", "structure": {"cell": {"a": 5.807, "c": 8.388}, "sites": [["Pb", "4b", 0, 0.5, 0.25], ["Zr", "4c", 0, 0, 0], ["O", "4a", 0, 0, 0.25], ["O", "8h", 0.1956, 0.6956, 0]], "relaxed_in": "r²SCAN", "starting_structure": "a calculated one from the Open Quantum Materials Database"}, "values": {"electron_frohlich_coupling": null, "electron_polaron_binding_meV": null, "electron_polaron_mass_m_e": null, "hole_frohlich_coupling": null, "hole_polaron_binding_meV": null, "hole_polaron_mass_m_e": null, "mean_longitudinal_polar_phonon_meV": null}, "ground_state": {"method": "r²SCAN", "program": "dft", "energy_above_hull_meV_per_atom": 56, "magnetic_order": "none"}, "notes_on_the_results": {"notes": ["A vibration at Γ is imaginary, at 102i cm⁻¹, so the crystal would distort. That vibration's kinetic energy is 65% O and 29% Pb.", "ε∞ is 6.03. What follows is for the undistorted crystal, and leaves out any vibration that stays imaginary with the long wave's own field. By the others, 1/ε∞ − 1/ε₀, as a mean over directions, is 0.180, which is over 1/ε∞, as it can be only in an unstable crystal. The longitudinal polar modes that screen most lie between 13 and 82 meV. One mean stands for them only roughly. Of all this, only ε∞ counts as a value.", "Electrons, at the zone-boundary point k = (0.5, 0.5, 0): the conductivity mass is 0.33, and α uses ⟨√m⟩² = 0.34. Summed over the polar modes, α is 1.81, and with a mean phonon of 50 meV the length √(ħ/2mω) is 15.0 Å. The polaron is bound by 93.3 meV, and its mass is 0.47. None of these numbers for the electrons counts as a value, since the crystal would distort.", "Holes, at the zone-boundary point k = (0, 0, 1): the conductivity mass is 0.79, and α uses ⟨√m⟩² = 0.82. Summed over the polar modes, α is 2.83, and with a mean phonon of 50 meV the length √(ħ/2mω) is 9.6 Å. The polaron is bound by 148 meV, and its mass is 1.5. None of these numbers for the holes counts as a value, since the crystal would distort.", "The remaining notes are on the crystal's structure and ground state.", "Another structure of this formula, a measured one (COD 2003071) in space group Pbam, lies 22 meV per atom below the crystal."]}, "run_times": {"this_property": ["r²SCAN DFPT Γ-point phonons, permittivity and Born charges with their ground state (10 atoms, 5×5×5 k-mesh, further k-points of its own for the field's response): 23 s on 16 vCPUs (AMD EPYC).", "r²SCAN single point with band energies, 4 runs (10 atoms, 75 k-points): from 4 s (bands at 1 k-point) to 8 s (bands at 49 k-points) on 4 vCPUs (AMD EPYC), summing to 25 s.", "Together these used 7.8 vCPU-minutes."]}}